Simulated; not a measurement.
{"formula": "Ca2Ir2O7", "space_group": "Fd-3m", "property": "core-level shift in X-ray photoemission", "of": {"line": "Ca 2p", "reference": "calcium, in space group 225"}, "method": {"name": "r²SCAN without spin–orbit coupling, with a core electron lifted to the Fermi level on one atom in a supercell of 88 atoms, and the valence electrons relaxed (ΔSCF). Our own script subtracts the reference crystal's result", "program": "VASP 6.6.1", "known_error": "Our only tests on magnets were ten lines of Fe, Co, Ni, NiO, Co₃Sn₂S₂, CuBi₂O₄ and VN (to which r²SCAN gives moments), of which divalent Cu's lay 1.5 eV below the measured one, and the others from 0.7 below to 0.4 above, while in ionic oxides without moments most lines were about 1 eV too high."}, "notes": ["A positive shift is a higher binding energy than the reference's. The initial-state part is from the level's depth in the ground state, and the screening part is positive where the hole is screened less well than in the reference. Satellites, vibrations and surfaces are left out.", "The level's depth is from the crystal's own cell, and the screening part from two runs of the supercell with the same settings, with the hole and without. There the hole's atom is a species of its own, and the others may have softer PAW files.", "The reference was calculated at its measured structure.", "The remaining notes are on the crystal's structure and ground state.", "Without a U, r²SCAN can turn an insulating oxide or halide with moments into a metal.", "r²SCAN can give a metal moments that are too large, or that the real one lacks, and can choose the wrong order."], "caution": "Some of these results are doubtful; see the notes after them.", "structure": {"origin_choice": 2, "cell": {"a": 10.189}, "sites": [["Ca", "16c", 0, 0, 0], ["Ir", "16d", 0.5, 0.5, 0.5], ["O", "8a", 0.125, 0.125, 0.125], ["O", "48f", 0.4279, 0.125, 0.125]], "relaxed_in": "r²SCAN", "starting_structure": "a calculated one from the Alexandria database"}, "values": {"binding_energy_from_the_fermi_level_eV": 343.47, "binding_energy_shift_eV": -2.73, "initial_state_part_eV": -4.62, "screening_part_eV": 1.89, "counted_from": "the Fermi level", "reference_counted_from": "the Fermi level"}, "ground_state": {"method": "r²SCAN", "program": "our DFT code", "energy_above_hull_meV_per_atom": 0, "magnetic_order": "ferromagnetic"}, "notes_on_the_results": {"notes": ["The spins were started in the crystal's ferromagnetic order. The reference, calcium, is calculated with no moments allowed, so any shift includes what the moments themselves do.", "A magnetic oxide or halide that has no gap here may be a false metal, whose orbitals can rearrange throughout the supercell once the hole lowers the symmetry, and so make the hole too cheap. A cell of 22 atoms gives the same cost within 0.1 eV, which shows no sign of such a rearrangement. It doesn't tell whether the real crystal has a gap.", "The remaining notes are on the crystal's structure and ground state.", "The moments vanish in a run with spin–orbit coupling, so the magnetic order that is given may exist only without it."]}, "run_times": {"this_property": ["VASP, r²SCAN ground state with its core levels, 2 runs: 11 s (1 atom, 17×17×17 k-mesh) and 16 min (22 atoms, 7×7×7 k-mesh, spin-polarised) on 16 vCPUs.", "VASP, r²SCAN ΔSCF core-level binding energy from a ground state and a core-hole run, 3 runs: from 11 min (22 atoms, 108 k-points, spin-polarised) to 50 min (88 atoms, 3×3×3 k-mesh, spin-polarised) on 16 vCPUs (AMD EPYC), summing to 76 min.", "Together these used 25 vCPU-hours.", "Its runs, timed or not, include those on its reference."]}}